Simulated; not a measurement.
{"formula": "Tl3MnIn3Cl8", "space_group": "R-3m", "property": "relaxed structure and formation energy", "method": {"name": "r²SCAN+U+rVV10 (U = 1.7 eV on Mn)", "program": "our DFT code", "known_error": "On oxides and halides with a U in our tests, it missed measured formation enthalpies by 0.03 eV per atom and volumes by 2% on average. Its competing phases and elements may have used any of our builds. Put on one zero, their energies agreed within 0.13 meV per atom in nine of ten, but about one magnetic run in fifty ended in another state."}, "notes": ["A learned potential took the relaxation's first steps, and DFT finished it. No distortion of lower symmetry was looked for, except any that an order of spins or orbitals brings, so the crystal may be unstable against one.", "The values with spin–orbit coupling rest on a further run, with no atom moved and the spins started along c. All the others leave it out. In our tests on six compounds, our DFT code and VASP differed by 0.01 eV per atom on average in the coupling's effect on the formation energy.", "The hull is built from a list of measured and predicted phases of these elements, in the same method. Most of those were relaxed by a learned potential and then loosely by DFT, which in a few left the potential's cell as it was.", "The energies of the metals with a U, and of O₂, F₂ and Cl₂, each have a shift that is fitted to measured formation enthalpies.", "A label such as Cl1 counts that element's sites, in the structure's order.", "The formation energy is relative to hcp Tl, Mn's fitted energy, fcc In and Cl₂'s fitted energy.", "Our list of phases has no other structure of this formula, so none was compared.", "In our tests on five chlorides and bromides, the gap in r²SCAN with a U was up to 1.5 eV too narrow.", "With spin–orbit coupling a gap in r²SCAN+U+rVV10 is usually too narrow, so it needn't be nearer the real one than the gap without.", "r²SCAN+U+rVV10 can choose the wrong magnetic order, or give one to a crystal that really has none."], "caution": "Some of these results are doubtful; see the notes after them.", "structure": {"cell": {"a": 8.847, "c": 21.699}, "sites": [["Tl", "9d", 0.5, 0, 0.5], ["Mn", "3a", 0, 0, 0], ["In", "9e", 0.5, 0, 0], ["Cl", "6c", 0, 0, 0.251], ["Cl", "18h", 0.1376, 0.8624, 0.0681]], "relaxed_in": "r²SCAN+U+rVV10 (U = 1.7 eV on Mn)", "before_relaxation": {"source": "a calculated one from the Alexandria database", "space_group": "R-3m", "cell": {"a": 8.992, "c": 22.118}, "sites": [["Tl", "9d", 0.5, 0, 0.5], ["Mn", "3a", 0, 0, 0], ["In", "9e", 0.5, 0, 0], ["Cl", "6c", 0, 0, 0.2511], ["Cl", "18h", 0.1357, 0.8643, 0.067]]}}, "values": {"formation_energy_eV_per_atom": -1.106, "energy_above_hull_meV_per_atom": 88, "band_gap_eV": 2.08, "gap_is_direct": true, "least_direct_gap_eV": 2.08, "density_g_per_cm3": 4.39, "volume_Å3_per_atom": 32.69, "magnetic_order": "ferromagnetic", "kind_of_order_is_decided_in_this_method": false, "net_moment_μB_per_formula_unit": 5.0, "formation_energy_with_spin_orbit_eV_per_atom": -1.067, "band_gap_with_spin_orbit_eV": 1.97, "dimensions_of_bonding": 3, "is_polar": false, "nearest_neighbours_Å": {"Mn–Cl": 2.57, "In–Cl": 3.12, "Tl–Cl": 3.14}, "neighbours": {"Tl": "6 Cl (2 at 3.14 and 4 at 3.19 Å) [TlCl₆ octahedron, angles 70 to 110°]", "Mn": "6 Cl at 2.57 Å [MnCl₆ octahedron]", "In": "6 Cl (2 at 3.12 and 4 at 3.17 Å) [InCl₆ octahedron, angles 70 to 110°]", "Cl1": "3 In at 3.12 Å and 3 Tl at 3.14 Å", "Cl2": "1 Mn at 2.57 Å, 2 In at 3.17 Å and 2 Tl at 3.19 Å"}, "lowest_mixture_of_other_formulas": [{"formula": "Tl3InCl6", "space_group": "P4_2/m", "share_of_atoms": 0.444, "formation_energy_eV_per_atom": -1.291, "structure_is_by_analogy": true}, {"formula": "TlMnCl3", "space_group": "Pnma", "share_of_atoms": 0.333, "formation_energy_eV_per_atom": -1.48, "structure_is_from": "the Materials Project"}, {"formula": "In7Cl9", "space_group": "Pa-3", "share_of_atoms": 0.118, "formation_energy_eV_per_atom": -1.074, "structure_is_from": "the Materials Project"}, {"formula": "In", "share_of_atoms": 0.104}], "energy_above_that_mixture_meV_per_atom": 88}, "notes_on_the_results": {"notes": ["Another state ties with parallel spins, which are shown by convention.", "Through its 6 Cl, Tl shares edges with 4 Tl, 2 Mn and 4 In, and corners with 6 In. Through its 6 Cl, Mn shares edges with 6 Tl and 6 In. Through its 6 Cl, In shares edges with 4 Tl, 2 Mn and 4 In, and corners with 6 Tl.", "The magnetic order is undecided, since the lowest states are too close to rank with confidence. The spins lie 8.8 Å or more apart and hardly couple, so they would be paramagnetic at all but the lowest temperatures.", "The gap depends on the order: in r²SCAN+U+rVV10 and on the same k-points, another state, with opposed spins and no net moment, has a gap that is 0.06 eV wider.", "Occupations of the d shells' natural orbitals, out of 1 for each spin, with U = 1.7 eV on Mn: Mn, majority 1.00 × 3, 0.99 × 2 and minority 0.09 × 2, 0.02 × 3.", "The band gap is direct, at Γ. Both edges of the gap belong to the majority spin."]}, "run_times": {"relaxation_and_ground_state": ["The learned potential PET-OMat, first guess at the structure, which DFT may not use (15 atoms): 6 s on 4 vCPUs (Intel Xeon).", "Our DFT code, r²SCAN+U+rVV10 single point, 3 runs (15 atoms, spin-polarised): from 15 s (16 k-points, light settings) to 22 s (32 k-points, light settings) on 4 vCPUs (Intel Xeon), summing to 57 s.", "Our DFT code, r²SCAN+U+rVV10 single point, 3 runs (30 atoms, spin-polarised, light settings): from 8 s to 19 s (both of those: 16 k-points) on 16 vCPUs (Intel Xeon), summing to 42 s.", "Our DFT code, r²SCAN+U+rVV10 relaxation, 3 runs (spin-polarised): from 13 s (15 atoms, 108 k-points, 2 steps) to 70 s (30 atoms, 54 k-points, 2 steps) on 16 vCPUs (Intel Xeon), summing to 1.9 min.", "Our DFT code, r²SCAN+U+rVV10 single point with band energies, 3 runs (15 atoms, spin-polarised): from 7 s (16 k-points, bands at 9 k-points) to 33 s (108 k-points, bands at 35 k-points) on 16 vCPUs, summing to 55 s.", "Our DFT code, r²SCAN+U+rVV10+SOC single point with band energies, 2 runs (15 atoms, 16 k-points): 28 s (with a search for the band edges over many further k-points) and 30 s (bands at 9 k-points) on 16 vCPUs (Intel Xeon).", "Together these used 76 vCPU-minutes."]}}